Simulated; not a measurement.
{"formula": "BaY2S4", "space_group": "Pnma", "property": "electronic permittivity and Born charges", "method": {"name": "HSE06 perturbation theory, with the ions held, on the structure from r²SCAN+rVV10", "program": "dft", "known_error": "In our tests of HSE06 on 19 crystals without moments, the electronic permittivity was typically 2% from the measured one, and at worst 35% too low."}, "notes": ["Those differ slightly, which adds to the error of any difference between the runs, and can by itself fail a check.", "The indices and the reflectance, at normal incidence, hold well below the gap and above the vibrations, and the polarisability is by Clausius and Mossotti's relation. A single permittivity is a mean over directions, and the single index and the reflectance follow from the mean electronic permittivity. The principal indices are listed lowest first, and the birefringence is their spread.", "Tensors have x along a and y in the plane of a and b, and a Born tensor is that of the atom at its site's listed position, with a row for each direction of the field. An element's sites are numbered in the structure's order.", "The structure's stability wasn't tested in HSE06.", "The remaining notes are on the crystal's structure and ground state.", "The gap in r²SCAN+rVV10 is typically 20 to 30% too narrow, by our tests."], "caution": "Some of these results are doubtful; see the notes after them.", "values": {"electronic_permittivity": 5.25, "refractive_index": 2.29, "principal_refractive_indices": [2.262, 2.3, 2.313], "birefringence": 0.052, "reflectance_below_the_gap": 0.154, "electronic_polarisability_Å3_per_formula_unit": 25.0, "electronic_permittivity_tensor": [[5.12, 0, 0], [0, 5.35, 0], [0, 0, 5.29]], "born_charges_e": [{"site": "Ba", "mean": 2.71, "tensor": [[2.95, 0, 0.03], [0, 2.45, 0], [0.12, 0, 2.72]]}, {"site": "Y1", "mean": 3.78, "tensor": [[3.27, 0, -0.2], [0, 4.04, 0], [-0.11, 0, 4.04]]}, {"site": "Y2", "mean": 3.68, "tensor": [[3.37, 0, -0.37], [0, 4.16, 0], [-0.26, 0, 3.5]]}, {"site": "S1", "mean": -2.51, "tensor": [[-2.34, 0, -0.12], [0, -2.73, 0], [0.02, 0, -2.45]]}, {"site": "S2", "mean": -2.58, "tensor": [[-2.96, 0, -0.12], [0, -2.74, 0], [-0.1, 0, -2.04]]}, {"site": "S3", "mean": -2.51, "tensor": [[-2.22, 0, 0.09], [0, -2.73, 0], [0.05, 0, -2.6]]}, {"site": "S4", "mean": -2.57, "tensor": [[-2.07, 0, 0.41], [0, -2.46, 0], [0.5, 0, -3.18]]}]}, "structure": {"cell": {"a": 12.217, "b": 4.031, "c": 14.492}, "sites": [["Ba", "4c", 0.2424, 0.25, 0.1618], ["Y", "4c", 0.0678, 0.25, 0.3916], ["Y", "4c", 0.0788, 0.25, 0.8984], ["S", "4c", 0.0818, 0.25, 0.5774], ["S", "4c", 0.2925, 0.25, 0.8358], ["S", "4c", 0.3748, 0.25, 0.5234], ["S", "4c", 0.478, 0.25, 0.283]], "relaxed_in": "r²SCAN+rVV10", "starting_structure": "a calculated one from the Materials Project"}, "ground_state": {"method": "r²SCAN+rVV10", "program": "dft", "energy_above_hull_meV_per_atom": 0, "magnetic_order": "none"}, "notes_on_the_results": {"notes": ["The field's k-mesh was a little too coarse. So HSE06's response is corrected by two thirds of the change that r²SCAN shows from that mesh to a converged one, since HSE06's electronic permittivity changed by about that share in our tests. Uncorrected, the mean electronic permittivity is 5.15."]}, "run_times": {"this_property": ["HSE06 single point (28 atoms, 6 k-points): 22 s on 16 vCPUs (AMD EPYC).", "HSE06 DFPT permittivity and Born charges with their ground state (28 atoms, 6 k-points): 19 min on 32 vCPUs (AMD EPYC).", "r²SCAN DFPT permittivity and Born charges with their ground state (28 atoms, 6 k-points): 1.7 min on 16 vCPUs (AMD EPYC).", "r²SCAN DFPT permittivity and Born charges with their ground state (28 atoms, 24 k-points, further k-points of its own for the field's response): 65 s on 16 vCPUs (AMD EPYC).", "Together these used 11 vCPU-hours."]}}